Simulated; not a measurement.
{"material": "amorphous Ti₈₅Te₁₅ oxide", "nominal_atomic_percent": {"O": 66.67, "Te": 5.0, "Ti": 28.33}, "how_its_cells_were_made": "The learned potential PET-MAD-S 1.6 cooled 6 melts of about 99 atoms (starting temperature 2900 to 3100 K) at 63 to 67 K/ps, with its pressure corrected to DFT's, to 45% of their starting temperature, and then to 300 K in a few ps. VASP, in r²SCAN+rVV10 without spin, then relaxed each glass's atoms and volume at 0 K. Springs kept the hot anions from pairing. So fast a quench leaves more disorder than a real glass has, and the composition may really crystallise or unmix.", "cell": "Number 2 of 6. One cell's values scatter about the glass's.", "atoms_in_the_cell": {"O": 66, "Te": 5, "Ti": 28}, "structure": {"method": "A learned potential's quench, last relaxed in r²SCAN+rVV10 by our DFT code.", "cubic_cell_side_angstrom": 10.538, "positions_angstrom": {"O": [[1.1, 3.78, 2.28], [5.66, 4.46, 6.86], [5.25, 5.49, 10.33], [6.59, 6.74, 6.61], [4.21, 1.58, 1.89], [6.61, 8.31, 3.92], [2.53, 6.73, 1.08], [0.66, 4.93, 5.96], [5.97, 2.62, 0.02], [7.39, 7.36, 1.4], [9.42, 10.3, 4.19], [7.32, 3.36, 8.57], [2.86, 10.5, 6.88], [2.13, 2.81, 7.58], [9.04, 7.13, 3.71], [2.98, 8.72, 3.11], [0.35, 0.14, 6.39], [6.64, 0.03, 5.94], [3.74, 0.99, 9.4], [8.78, 3.56, 0.05], [5.23, 9.93, 2.26], [7.92, 3.16, 5.9], [7.28, 0.93, 8.37], [9.18, 4.35, 3.53], [2.93, 3.86, 0.21], [7.8, 9.94, 2.31], [2.94, 9.87, 0.71], [2.89, 3.51, 5.16], [5.08, 8.16, 0.06], [0.62, 10.05, 2.04], [2.71, 7.14, 6.05], [1.84, 6.11, 3.64], [4.34, 5.67, 4.88], [2.87, 5.11, 7.27], [4.95, 6.55, 2.3], [9.39, 0.03, 0.27], [0.77, 8.31, 7.18], [5.04, 1.85, 6.74], [9.63, 5.58, 1.36], [1.16, 0.78, 9.1], [7.12, 1.21, 3.92], [9.56, 4.07, 7.68], [9.15, 9.69, 8.24], [1.12, 6.08, 8.72], [0.62, 3.4, 9.42], [0.13, 2.59, 4.98], [1.79, 1.72, 0.66], [4.32, 3.19, 8.77], [0.62, 8.91, 9.87], [8.66, 5.63, 6.01], [4.79, 8.63, 5.82], [5.6, 3.26, 4.25], [2.14, 1.48, 3.29], [6.93, 5.74, 3.96], [7.04, 8.4, 8.82], [3.88, 4.28, 2.44], [4.19, 0.41, 4.52], [4.41, 6.99, 8.12], [0.83, 8.44, 4.45], [2.83, 8.81, 8.75], [9.42, 2.0, 2.13], [5.27, 10.1, 8.1], [7.31, 5.73, 9.03], [8.38, 8.74, 5.88], [7.01, 4.6, 1.66], [5.81, 0.18, 10.42]], "Te": [[9.26, 8.88, 9.93], [1.43, 7.69, 2.68], [9.23, 2.66, 8.98], [6.06, 1.14, 1.5], [1.84, 1.86, 5.17]], "Ti": [[2.26, 7.21, 7.86], [2.33, 5.46, 5.25], [9.51, 4.03, 5.29], [1.37, 10.02, 7.82], [6.49, 2.12, 5.34], [9.45, 0.24, 2.3], [2.64, 2.91, 1.85], [4.13, 9.61, 9.85], [7.28, 9.84, 7.64], [5.52, 1.57, 8.86], [9.91, 3.78, 1.86], [4.78, 6.94, 6.25], [5.36, 4.9, 3.52], [10.29, 9.13, 5.64], [3.53, 10.5, 2.93], [4.56, 10.38, 6.3], [6.81, 4.3, 10.42], [7.4, 4.87, 7.3], [2.46, 2.41, 9.44], [7.81, 7.05, 5.05], [5.91, 8.08, 2.13], [1.0, 4.48, 7.87], [8.24, 6.03, 2.4], [3.77, 5.52, 1.0], [5.87, 7.04, 9.25], [4.04, 3.6, 7.05], [1.24, 10.47, 0.36], [7.58, 9.95, 4.26]]}}, "density": {"method": "The volume that VASP's r²SCAN+rVV10 gave after the learned potential's quench.", "known_error": "It was 4% from the measured density (root mean square) in 45 oxide glasses and dense films.", "g_per_cm3": 4.31}, "thermal_conductivity": {"method": "Calculated by the harmonic theory of Allen and Feldman, in r²SCAN+rVV10 without spin, by our plane-wave PAW DFT code. That relaxed the cell's atoms again at its volume, to 0.003 eV/Å, and found its force constants by perturbation theory, at 500 eV and Γ. They were interpolated to 4×4×4 wavevectors, with the long-ranged forces of the Born charges. A mode's diffusivity sums its couplings to the others by the heat flux, and we gave that sum's delta function a Gaussian's standard deviation of 1.2 meV, which is four spacings of the lower half of the modes. The modes have Bose–Einstein statistics, and the structure is frozen at every temperature. Anharmonicity, the long free paths of sound waves, any electrons' heat and a film's interfaces are left out.", "known_error": "It usually reads low, and it failed its check on films. For about 55 bulk oxide glasses at room temperature, it gave a median 0.8 of the measured value, and 0.65 to 1.1 for eight in ten. About a quarter of those were measured as diffusivities, which we multiplied by our own heat capacities. For 19 oxide and nitride films the median was 0.8 too, but that range was 0.5 to 1.6, and it predicted the changes between one laboratory's films no better than assuming none. In–Zn and In–Ga–Zn oxides read 0.45 to 0.75, and no oxide of Hf or Zr could be checked. Other temperatures are nearly unchecked, and the cold values can be much lower still, as Si₃N₄'s was at 100 K.", "at_300_k_w_per_m_k": 1.04, "along_x_y_and_z_at_300_k_w_per_m_k": [1.06, 1.05, 1.01], "by_temperature_w_per_m_k": {"100 K": 0.467, "150 K": 0.685, "200 K": 0.845, "250 K": 0.96, "300 K": 1.04, "400 K": 1.15, "500 K": 1.21, "600 K": 1.24}}, "dielectric_response": {"method": "Perturbation theory in r²SCAN+rVV10 by our DFT code, on a shifted 2×2×2 mesh, with the ions' part from the harmonic modes at Γ. One soft mode can dominate that part in a cell.", "known_error": "These weren't themselves checked against measurements. In 356 oxide cells both constants were a median 2% above those of a method in VASP, whose static constant erred by about 25% against measured oxides. That one was 1.6 to 1.8 times too high for five of nine films with much La or Zr, and only 0.4 to 0.6 of the four highest measured constants, those of Nb₂O₅, SrTa₂O₆, LaLuO₃ and a bismuth borate.", "electronic_dielectric_constant": 5.53, "static_dielectric_constant": 28.9, "mean_born_charges_e": {"O": -2.6, "Te": 4.81, "Ti": 5.26}}, "run_times": ["r²SCAN+rVV10 relaxation, perturbation theory with a field and Allen–Feldman sums in our DFT code (99 atoms): 565 s on 16 vCPUs (AMD EPYC)."]}